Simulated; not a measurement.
{"what": "The passage of one Cr atom through monolayer 1T-HfS₂ with two S vacancies, one in each face and as close as they can be.", "series": ["Metals through monolayer 1T-HfS₂ with two S vacancies, one in each face and as close as they can be (the metal changes)", "Cr through openings in monolayer 1T-HfS₂ (the opening changes)", "Cr through sheets with two chalcogen vacancies, one in each face and as close as they can be (the sheet changes)"], "method": "Plane-wave PAW DFT in our DFT code, with a smooth cutoff about 480 eV, Gaussian smearing of 0.01 eV, a dipole correction and a search for lower electronic states at each minimum and top. Structures, and every value that names no other method, are from r²SCAN+rVV10 on Γ alone, at its own lattice constant. The values of HSE06+rVV10, rev-vdW-DF2, RPBE are single points at those structures, and not their own minima or saddles. HSE06's rVV10 has our DFT code's own fitted damping. RPBE has no dispersion. Each value under energies includes the change that r²SCAN+rVV10 gave on a Γ-centred 3×3 k-mesh. The periodic cell is neutral, with one guest, and the sheet free-standing, with no substrate, metal film or field. Energies are static, with no zero-point or thermal terms, and with collinear spin and no spin–orbit coupling.", "search": "The learned potential PET-MAD-S 1.6 proposed the structures: it dropped the atom on up to ten spots of each face (or of one, where they're alike) and put it at 16 random places in the sheet, all within 3.4 Å of the defect's middle, and relaxed 15 ways through, of which 2 had their minima relaxed in DFT. The minima and tops given here were then relaxed in r²SCAN+rVV10, with every atom free and the cell fixed, the tops by a climbing elastic band. The atom was also dropped into the widest channel, and straight over the potential's best landing, in r²SCAN+rVV10 itself. The path is the lowest over all those hops, which may be joined through copies by symmetry. Hops that looked far lower than the highest weren't climbed. No path was tried on which the atom stays behind in place of one of the sheet's, so a lower route may exist.", "lab_check": "The barriers are unchecked, as we found no measured one for a metal's passage through a known opening. Against related measurements, mostly on supported sheets or bulk crystals, r²SCAN+rVV10 missed two of our marks. Taking a top under the free atom's energy plus 0.3 eV as passable, it gave 4 of 5 reported outcomes (3 of them inferred with DFT's help), but not the only one that was blocked, Au at bilayer silica. For K on graphene it gave a binding 46% (0.46 eV) stronger, and a height just over 7% lower, than those on graphite, against marks of 25% and 7%. It met our marks on 6 bond lengths in graphene's holes (1.2% off on average; 4 are EXAFS fits of N-doped carbon powders) and on adatoms' sites and magnetism (5 of 6 right, but not Co's site).", "known_errors": "The search can miss a lower path or minimum. A second one, with other random starts and twice the effort, moved 5 of 58 random cases' barriers by over 0.1 eV: one down by 0.4 eV (53%), and four up by 8 to 14%. Another learned potential led DFT to a barrier over 0.1 eV lower in 2 of 27 (by 4 to 5%), and to such a deeper minimum in 1 of 28 (by 7% of its binding). Cells about twice as large moved 10 barriers by 0.05 eV on average (1.5% of their mean, but 45% of the smallest), and their binding energies by up to 7%, though the cases that depend most on the k-mesh weren't among them. In 4 cases VASP, on the same structures, differed by up to 0.02 eV in the barrier (at most 8%) and up to 0.13 eV in the binding energy (29% of that one).", "definitions": "A minimum counts if the guest has pulled none of the sheet's atoms from its place and lies within 4.2 Å of the defect's axis, or else only where no other was found. A landing is the lowest such one that an atom dropped from that side relaxed into, which can lie within the sheet, or at which the proposed paths stopped at over 1.9 Å from the middle on that side, if the way from there has the same top. A barrier is the path's top over that landing, so it leaves out the energy to get away again afterwards. The binding energy is the free atom's and the empty sheet's, less that of the deepest minimum that counts, which needn't lie on the path. A height is over the sheet's middle plane, as that lies about the atom. The solid metal is antiferromagnetic bcc Cr.", "empty_sheet": {"cell": "Hf16S30", "unstrained_lattice_constant_A": 3.633, "faces_are_alike": true, "widest_straight_channel_radius_to_the_nuclei_A": 2.2, "cell_moment_muB": {"r²SCAN+rVV10": 2.0, "HSE06+rVV10": 2.0, "rev-vdW-DF2": 2.0, "RPBE": 2.0}, "about_the_moments": "On the finer k-mesh r²SCAN+rVV10 gives the cell 1.78 μB, so these moments, and the splitting of any levels, come partly from the coarser one.", "highest_filled_and_lowest_empty_level_from_the_upper_vacuum_eV": {"r²SCAN+rVV10": [-5.05, -4.95], "HSE06+rVV10": [-5.07, -4.81]}, "about": "This is the lowest form that was found from starts near the plain cut. One whose atoms have hopped to other sites could be lower.", "largest_move_as_the_opening_relaxed_A": 0.38}, "free_atom_moment_muB": {"r²SCAN+rVV10": 6.0, "HSE06+rVV10": 6.0, "rev-vdW-DF2": 6.0, "RPBE": 6.0}, "energies": {"barrier_from_above_eV": {"r²SCAN+rVV10": 1.69, "HSE06+rVV10": 1.73, "rev-vdW-DF2": 1.51, "RPBE": 1.76}, "binding_energy_eV": {"r²SCAN+rVV10": 2.76, "HSE06+rVV10": 2.61, "rev-vdW-DF2": 2.8, "RPBE": 2.24}, "top_over_the_free_atom_eV": {"r²SCAN+rVV10": -1.07, "HSE06+rVV10": -0.88, "rev-vdW-DF2": -1.29, "RPBE": -0.49}, "deepest_minimum_over_the_solid_metal_eV": {"r²SCAN+rVV10": 0.99}, "top_over_the_solid_metal_eV": {"r²SCAN+rVV10": 2.68}, "deepest_minimum_over_an_adatom_on_the_perfect_sheet_eV": {"r²SCAN+rVV10": -0.36, "HSE06+rVV10": -0.43, "rev-vdW-DF2": -0.15, "RPBE": -0.17}, "top_over_an_adatom_on_the_perfect_sheet_eV": {"r²SCAN+rVV10": 1.32, "HSE06+rVV10": 1.3, "rev-vdW-DF2": 1.36, "RPBE": 1.59}}, "agreement": {"barrier_from_above": "The 4 functionals span 0.25 eV (15% of r²SCAN+rVV10's value), and agree on the sign.", "binding_energy": "The 4 functionals span 0.56 eV (20% of r²SCAN+rVV10's value), and agree on the sign.", "top_over_the_free_atom": "The 4 functionals span 0.80 eV (75% of r²SCAN+rVV10's value), and agree on the sign."}, "rates": {"about": "log₁₀ of the passages a second of an atom at the upper landing, by Arrhenius's law with an assumed, and not calculated, attempt frequency of 10¹³ per second. It leaves out getting away on the far side, and the atom's leaving by easier ways.", "at_100_C": {"r²SCAN+rVV10": -9.8, "HSE06+rVV10": -10.4, "rev-vdW-DF2": -7.4, "RPBE": -10.8, "spread_in_decades": 3.4}, "at_400_C": {"r²SCAN+rVV10": 0.3, "HSE06+rVV10": 0.0, "rev-vdW-DF2": 1.7, "RPBE": -0.2, "spread_in_decades": 1.9}}, "landing_from_above": {"height_A": 1.74, "nearest_neighbours_A": {"S": [2.4, 2.4], "Hf": [2.82, 2.82, 3.25]}, "guest_hirshfeld_moment_muB": 4.18, "guest_bader_charge_e": 0.19, "largest_move_of_a_sheet_atom_A": 0.15, "cell_moment_muB": {"r²SCAN+rVV10": 4.0, "HSE06+rVV10": 4.0, "rev-vdW-DF2": 4.0, "RPBE": 4.0}, "highest_filled_and_lowest_empty_level_from_the_upper_vacuum_eV": {"r²SCAN+rVV10": [-4.85, -4.74], "HSE06+rVV10": [-4.88, -4.59]}}, "top_of_the_path": {"height_A": -0.26, "nearest_neighbours_A": {"S": [2.46, 2.46], "Hf": [2.64, 2.64, 2.69]}, "guest_hirshfeld_moment_muB": 4.17, "guest_bader_charge_e": 0.14, "largest_move_of_a_sheet_atom_A": 0.36, "cell_moment_muB": {"r²SCAN+rVV10": 4.0, "HSE06+rVV10": 4.0, "rev-vdW-DF2": 4.0, "RPBE": 4.0}, "about_the_moments": "On the finer k-mesh r²SCAN+rVV10 gives the cell 3.55 μB, so these moments, and the splitting of any levels, come partly from the coarser one.", "highest_filled_and_lowest_empty_level_from_the_upper_vacuum_eV": {"r²SCAN+rVV10": [-5.14, -4.93], "HSE06+rVV10": [-5.2, -4.78]}, "energy_of_bending_the_sheet_alone_eV": 0.68}, "path": {"about": "From above to below, in r²SCAN+rVV10, without the finer mesh. Energies count from the landing from above, and the images' include the smearing's entropy.", "steps": [{"minimum_eV": 0.0, "height_A": 1.74, "nearest_neighbours_A": {"S": [2.4, 2.4], "Hf": [2.82, 2.82, 3.25]}}, {"hop": "climbed", "top_eV": 1.71, "images_height_A": [1.74, 1.57, 1.01, 0.28, -0.26, -0.65, -1.48, -1.92, -2.04], "images_eV": [0.0, 0.08, 0.67, 1.51, 1.71, 1.62, 0.89, 0.43, 0.38], "images_cell_moment_muB": [4.0, 4.0, 4.0, 4.0, 4.0, 4.0, 4.0, 4.0, 4.0]}, {"minimum_eV": 0.38, "height_A": -2.04, "nearest_neighbours_A": {"Hf": [2.79, 3.21, 3.22]}}, {"hop": "climbed", "top_eV": 0.4, "images_height_A": [-2.04, -2.03, -2.03, -2.03, -2.04, -2.04, -2.07, -2.13, -2.16], "images_eV": [0.38, 0.38, 0.39, 0.39, 0.4, 0.4, 0.37, 0.32, 0.32], "images_cell_moment_muB": [4.0, 4.0, 4.0, 4.0, 4.0, 4.0, 2.0, 2.0, 2.0]}, {"minimum_eV": 0.32, "height_A": -2.16, "nearest_neighbours_A": {"S": [2.43, 2.49], "Hf": [2.82, 2.92]}}, {"hop": "climbed", "top_eV": 0.43, "images_height_A": [-2.16, -2.09, -2.06, -2.03, -1.98, -1.89, -1.77, -1.74], "images_eV": [0.32, 0.38, 0.39, 0.4, 0.43, 0.24, 0.06, 0.0], "images_cell_moment_muB": [2.0, 2.0, 2.0, 2.0, 2.0, 4.0, 4.0, 4.0]}, {"minimum_eV": 0.0, "height_A": -1.74, "nearest_neighbours_A": {"S": [2.4, 2.4], "Hf": [2.82, 2.82, 3.25]}}], "crosses_this_far_from_the_axis_A": 1.0, "higher_paths_tops_eV": [1.87]}, "structures": {"about": "Cartesian positions in Å, from r²SCAN+rVV10, of the guest and of 24 of the sheet's atoms about its way.", "cell": [[14.533, 0.0, 0.0], [-7.267, 12.586, 0.0], [0.0, 0.0, 17.0]], "empty": ["Hf -1.06 1.83 0.00", "Hf -2.77 4.80 0.00", "S -0.89 3.70 1.48", "S -2.76 2.62 -1.48", "Hf 2.77 -4.80 0.00", "Hf 1.06 -1.83 0.00", "S 2.75 -2.62 1.48", "S 0.89 -3.70 -1.48", "Hf 2.98 1.72 -0.24", "S 4.49 0.56 1.36", "S 2.60 -0.50 -1.38", "Hf 0.92 4.74 -0.04", "S 2.73 3.61 1.36", "S 0.87 2.50 -1.38", "Hf 4.57 -1.57 -0.05", "S -4.68 -2.70 1.57", "Hf -4.57 1.57 0.05", "S -2.60 0.50 1.38", "S -4.49 -0.56 -1.36", "S -4.53 3.67 1.47", "Hf -0.92 -4.74 0.05", "Hf -2.97 -1.72 0.24", "S -0.87 -2.50 1.38", "S -2.73 -3.61 -1.36"], "landing_from_above": ["Cr -0.42 -0.24 1.75", "Hf -0.99 1.85 -0.07", "Hf -2.78 4.78 -0.04", "S -0.89 3.70 1.45", "S -2.79 2.62 -1.48", "Hf 2.75 -4.80 -0.03", "Hf 1.11 -1.78 -0.07", "S 2.76 -2.62 1.45", "S 0.87 -3.72 -1.49", "Hf 2.87 1.66 -0.16", "S 4.47 0.52 1.39", "S 2.66 -0.51 -1.45", "Hf 0.92 4.77 -0.06", "S 2.69 3.61 1.39", "S 0.89 2.56 -1.45", "Hf 4.59 -1.59 -0.06", "S -4.65 -2.68 1.62", "Hf -4.57 1.58 0.03", "S -2.66 0.57 1.45", "S -4.46 -0.56 -1.34", "S -4.52 3.69 1.46", "Hf -0.91 -4.74 0.03", "Hf -2.94 -1.70 0.30", "S -0.84 -2.59 1.45", "S -2.72 -3.58 -1.34"], "top_of_the_path": ["Cr -0.88 -0.51 -0.34", "Hf -1.04 2.13 -0.20", "Hf -2.80 4.84 0.02", "S -0.89 3.78 1.51", "S -2.89 2.75 -1.58", "Hf 2.79 -4.84 0.02", "Hf 1.32 -1.96 -0.20", "S 2.83 -2.66 1.51", "S 0.94 -3.88 -1.58", "Hf 2.87 1.66 -0.28", "S 4.43 0.56 1.36", "S 2.80 -0.54 -1.53", "Hf 0.93 4.80 -0.02", "S 2.70 3.56 1.36", "S 0.93 2.69 -1.53", "Hf 4.62 -1.59 -0.02", "S -4.78 -2.76 1.73", "Hf -4.56 1.60 -0.03", "S -2.49 0.55 1.19", "S -4.53 -0.62 -1.29", "S -4.53 3.65 1.47", "Hf -0.90 -4.75 -0.03", "Hf -3.13 -1.80 0.37", "S -0.77 -2.44 1.19", "S -2.81 -3.62 -1.29"]}, "run_times": ["relaxation with r²SCAN+rVV10 in our DFT code (3 atoms): 8 s on 8 vCPUs (AMD EPYC).", "starting structures, relaxed by the learned potential PET-MAD-S 1.6 (46 atoms): 45 s on 4 vCPUs (AMD EPYC).", "r²SCAN+rVV10 relaxations in our DFT code, with searches for lower electronic states, 25 runs (46 to 47 atoms): 155 to 1,375 s each on 16 vCPUs (AMD EPYC, Intel Xeon).", "a search for resting places and paths, by the learned potential PET-MAD-S 1.6 (47 atoms): 514 s on 8 vCPUs (Intel Xeon).", "r²SCAN+rVV10 climbing elastic band in our DFT code, with a search for lower electronic states at its top, 5 runs (47 atoms): 528 to 2,855 s each on 16 vCPUs (AMD EPYC, Intel Xeon).", "single points in our DFT code, with searches for lower electronic states, by r²SCAN+rVV10, rev-vdW-DF2, RPBE, 4 runs (1 to 47 atoms): 35 to 1,243 s each on 16 vCPUs (AMD EPYC, Intel Xeon).", "HSE06+rVV10 single point in our DFT code, started from r²SCAN+rVV10's, with searches for lower electronic states, 2 runs (47 atoms): 34 to 36 s each on one H100.", "single points in our DFT code, with searches for lower electronic states, by r²SCAN+rVV10 (46 atoms): 163 s on 16 vCPUs (Intel Xeon).", "HSE06+rVV10 single point in our DFT code, started from r²SCAN+rVV10's, with searches for lower electronic states, 2 runs (1 to 46 atoms): 17 to 63 s each on one H200.", "r²SCAN+rVV10 relaxation of the solid metal in our DFT code (2 atoms): 10 s on 8 vCPUs (AMD EPYC)."]}